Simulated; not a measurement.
{"film": "amorphous In–Hf–Zn oxide (In:Hf:Zn = 3:1:2)", "defect": "one H in an oxygen vacancy", "series": "Single H atoms in oxygen vacancies in amorphous In–Hf–Zn oxide (In:Hf:Zn = 3:1:2), from site to site", "method": "Plane-wave PAW DFT in our DFT code, at the one k-point (¼, ¼, ¼) and at the film's own fixed lattice. r²SCAN found the structures, with the middle of a smooth cutoff at 330 eV in the searches and then at 540 eV. HSE06, DD-PBE0 and HISS are single points at those structures, at 510 eV. DD-PBE0 has 1/ε∞ = 0.251 of exact exchange, by the film's calculated ε∞, and HISS is a double range-separated hybrid. An even number of electrons was relaxed without spin, and then tested for a lower magnetic state in r²SCAN, but in the hybrids only at saddles with a narrow gap. \"HSE06, relaxed\" is no single point, but has each structure converged again in HSE06. At each charge DFT relaxed starting structures about the site, and for a full shell that stayed there a learned potential proposed more. The lowest form at the site was taken, which needn't be the lowest in the cell. Where hops were searched, it then settled, step by step, into any lower minimum that it reaches with its electrons kept, either over less than 0.2 eV or, if that minimum is no hop away, by a way no higher than its lowest hop. Values are for the settled form unless they say otherwise. Only forms with the H on metal were searched, and a hydroxyl beside trapped electrons may lie lower, as one did by 1.1 eV in r²SCAN in a cell of amorphous SnO₂. Further electrons count as the defect's if a metal within 4.2 Å of the H has a good share of them, so their trap may be a new bond beside it. Some starts at −1 moved metals, an O or the H by 1 to 3 Å to make room for one, and how fast such a form arises is unknown. The learned potential followed up only the first round of those starts, and only where that gave a new or lower form. A formation energy has the Fermi level at the conduction edge, counts O from ½O₂ and H from ½H₂ at rest, and has Kumagai and Oba's correction for a charge's images. A level (q/q′) is the Fermi level at which those charges tie. Levels are counted from the same method's conduction edge in the perfect cell, with its atoms at rest, so a negative one is in the gap and a positive one in the band. That edge is at Γ, from a 2×2×2 mesh. Electrons that spread over more than a quarter of the atoms are the band's, and give no value. Atoms' shares and charges, lengths and harmonic wavenumbers are r²SCAN's. A free energy adds the ideal gas and three modes for each atom that comes or goes, and no other change in the film's vibrations or edges. To see whether the glass itself had relaxed, each full shell's form was undone, with any missing O put back in the best of up to 25 holes. A form one hop away wasn't, and may include such a gain. It's the end of one of the lowest few hops, and others may end lower. A metal counts as bonded to O and to H within 2.65 and 2.45 Å for In, 2.75 and 2.45 Å for Hf and 2.5 and 2.25 Å for Zn. A bond to O is broken or made if it passes that by 0.15 Å on both sides. Coordinates are in Å from the O, the vacant site, the H or the middle of two H.", "film's_making": "The film is modelled by 6 cubic and periodic cells of 145 atoms, with no surface and no hydrogen of their own. They're fully oxidised (In at +3, Hf at +4, Zn at +2), so no cation dopes them, and they have no carriers. A learned potential cooled each from a melt, at 30 K/ps from 1,900 to 700 K, at no pressure. Its cations began mixed at random, and cells so small can't show whether they would separate. 1 more of this film's cells was dropped for beginning to crystallise. r²SCAN relaxed the cells to zero pressure, though a cube keeps a shear stress, mostly of 1 to 2 GPa, and aged them: it put a vacancy (neutral, and +2) or a proton at each O, or a hydride beside each metal atom, relaxed, undid that and relaxed again, and kept forms that were over 0.04 eV lower with no O–O or metal–metal bond. A wider search can still find lower ones. A sputtered or ALD film isn't made so, and its structure may differ.", "known_errors": "A random sample of defects was repeated, across some tens of amorphous oxides of In or Sn with various other cations. At the same structures, 34 r²SCAN levels differed in VASP by 0.03 eV, and 70 formation energies by 0.05 (root mean squares; 2 and 4% of the gap). From each method's conduction edge, 136 levels lay on average 0.53 eV higher in r²SCAN than in the RPA with G₀W₀'s edge, and 0.38 higher in HSE06 (20 and 14% of G₀W₀'s gap). DD-PBE0's and HISS's differed from the RPA's by 2 and 4% of it (root mean squares), though their gaps are 19 and 23% wider. None of those was a one-electron level, or that of a hydroxyl's own search. The following tests are of the same methods in amorphous In–Ga–Zn oxides, and not in this film. At 34 sites r²SCAN's search was repeated with twice the effort and another seed. Of their 60 forms, 49 kept their energy within 0.05 eV. Seven came out lower, by up to 0.4 eV (about 30% of r²SCAN's gap), and four higher, by up to 0.75. Forms in five compositions were relaxed again in cells eight times as large, in r²SCAN at the lower cutoff and with no new search. Some bare vacancies then gave their electrons to the band, and fell by 0.4 to 1.5 eV (30% of r²SCAN's gap or more), so the small cell can hold forms that a film wouldn't. They were all three neutral ones whose filled level lay within 0.3 eV of the conduction edge, three of 13 from there to 0.7, and seven of nine at +1 within 0.6, but none of 13 deeper forms. With electrons kept at the defect, 39 levels moved by 0.05 eV (root mean square; 4% of that gap), and 81 formation energies by 0.06, but 20 others, in which more than five atoms move over 0.5 Å, by 0.18 (15%). Those tests were made before starts that rearrange the film were added at −1. With about twice the starts, that form's energy then stayed within 0.05 eV at 11 of 16 sites, fell at two, by up to 0.7 eV (about half of r²SCAN's gap), and rose at three, by up to 0.5. In cells eight times as large, 20 forms with two electrons trapped beside one H were relaxed again too. Five of the nine whose filled level lay over r²SCAN's conduction edge or within 0.3 eV of it gave them to the band, but none of 11 deeper ones. With their electrons kept, their levels moved by 0.05 eV (root mean square; 3% of r²SCAN's gap).", "lab_check": "Nothing that this method gives for defects in this film has been checked against measurements. Against six measured amorphous oxides with Sn or Mg, HSE06's gaps were on average 31% too narrow, and HISS's and DD-PBE0's 12 and 15% off (root mean squares). What follows is of the same method in oxides of In, Ga and Zn alone. We found no measured thermodynamic level or formation energy of this defect in an amorphous film, so those and their trends with composition are unchecked. In crystalline ZnO, r²SCAN makes H on an O site a shallow donor, as is observed. Five of hydrogen's harmonic wavenumbers in crystalline ZnO and In₂O₃ were 5.3% from measured ones in r²SCAN (root mean square, with the stretches' anharmonicity taken out), which just misses our bar of 5%. This defect's two were 8% low and 5% high. HSE06's gap of amorphous InGaZnO₄ is 21% under measured ones, and DD-PBE0's and HISS's are 8 to 9% over.", "cell": {"atoms": "In30 Hf10 Zn20 O85", "side_Å": 12.27, "film's_density_g/cm³": 7.16}, "site": "cell 4, site 89 (InHfZn2), an O that was chosen at random, apart from its cell's others", "that_O_in_the_perfect_film": {"its_metals_(and_how_many_O_each_has)": "Zn at 1.97 Å (4 O), Zn at 2.04 Å (5 O), In at 2.13 Å (5 O), Hf at 2.16 Å (7 O)", "Bader_charge_e": -1.32, "electron's_potential_energy_over_the_mean_at_O_eV": -0.13, "atoms_within_3.5_Å_xyz": "O 0.00 0.00 0.00; Zn 1.12 1.62 0.15; Zn -0.09 -0.10 2.04; In 0.67 -1.45 -1.41; Hf -2.12 0.03 -0.43; O -1.49 -1.43 -1.93; O -2.23 0.32 1.71; O 0.69 1.73 2.17; O -2.06 -2.00 0.40; O 1.87 -0.87 2.36; O -1.77 1.18 -2.30; O 1.92 1.19 -2.23; O 0.78 -3.25 -0.28; O 2.81 -1.51 -1.15; O 3.06 1.41 0.39; O -2.62 2.16 -0.11; O 0.59 3.32 -0.52"}, "cell's_gap_eV": {"r²SCAN": 1.33, "HSE06": 2.31, "DD-PBE0": 3.03, "HISS": 3.18, "HSE06, relaxed": 2.39}, "calculated_static_permittivity_in_the_correction": 17.2, "charges": [{"charge": "+1", "starting_structures": "28", "hydrogen_is": "H on metal", "hydrogen": [{"nearest_O_Å": 2.678, "its_metals": "Zn at 1.73 Å (3 O), In at 2.13 Å (4 O), Zn at 2.25 Å (4 O), Hf at 2.37 Å (6 O)", "Bader_charge_e": -0.54}], "from_the_chosen_site_Å": 0.2, "film's_change": {"furthest_move": "O by 0.42 Å", "bonds_broken": "1 In–O and 2 Zn–O", "bonds_made": "1 Zn–O"}, "atoms_within_3.5_Å_xyz": "H 0.00 0.00 0.00; Zn 0.96 1.41 0.30; In 0.67 -1.48 -1.38; Zn -0.22 -0.21 2.22; Hf -2.34 -0.11 -0.39; O -1.42 -1.39 -1.79; O 1.62 -0.91 2.08; O -2.19 0.18 1.76; O 0.49 1.63 2.28; O 1.71 0.94 -2.12; O -2.25 -2.10 0.45; O 0.45 3.07 -0.46; O -1.94 1.08 -2.22; O 2.91 1.33 0.46; O 0.63 -3.29 -0.27; O 2.76 -1.61 -1.16; O -2.78 2.01 -0.02", "H's_wavenumbers_cm⁻¹": [1278, 824, 701], "formation_energy_eV": {"r²SCAN": 3.77, "HSE06": 3.8, "DD-PBE0": 4.13, "HISS": 4.44, "HSE06, relaxed": 3.84}, "of_which_the_images'_correction_in_r²SCAN_eV": 0.08, "a_lower_form_one_hop_away": {"hop": "from H on metal to a hydroxyl", "barrier_in_r²SCAN_eV": 1.62, "formation_energy_eV": {"r²SCAN": 3.6, "HSE06": 3.54, "DD-PBE0": 3.87, "HISS": 4.33, "HSE06, relaxed": 3.58}}, "to_add_for_a_free_energy_eV": {"for its H, against 0.05 bar of H₂": {"100 °C": 0.29, "250 °C": 0.41}, "note": "Those two gases can't be in equilibrium together. In H₂, water sets a far lower potential for O, which wasn't calculated."}}, {"charge": "0", "starting_structures": "10, of which 5 gave electrons to the conduction band and 1 trapped their charge elsewhere in the film", "hydrogen_is": "H on metal", "hydrogen": [{"nearest_O_Å": 2.683, "its_metals": "Zn at 1.80 Å (2 O), Zn at 1.99 Å (4 O), Hf at 2.31 Å (6 O), In at 2.40 Å (5 O)", "Bader_charge_e": -0.55}], "trapped_electrons": {"of_the_highest_filled_level": "Zn with 2 O has 26% (and gains 0.49 e), In with 5 O has 12% (and gains 0.23 e)", "closest_of_those_metals": "Zn–In at 2.97 Å, against 3.32 in the perfect film"}, "from_the_chosen_site_Å": 0.17, "film's_change": {"furthest_move": "O by 3.33 Å", "move_over_0.5_Å": "5 O, 1 In and 1 Zn", "bonds_broken": "4 In–O, 1 Hf–O and 6 Zn–O", "bonds_made": "3 In–O and 4 Zn–O"}, "trapped_electrons'_Kohn–Sham_level_eV": {"r²SCAN": -0.36, "HSE06": -0.86, "DD-PBE0": -1.54, "HISS": -1.4, "HSE06, relaxed": -0.85}, "formation_energy_eV": {"r²SCAN": 5.23, "HSE06": 5.19, "DD-PBE0": 5.21, "HISS": 5.7, "HSE06, relaxed": 5.19}}, {"charge": "−1", "starting_structures": "112, of which 64 gave electrons to the conduction band and 11 trapped their charge elsewhere in the film", "hydrogen_is": "H on metal", "hydrogen": [{"nearest_O_Å": 2.666, "its_metals": "Zn at 1.86 Å (4 O), Zn at 1.96 Å (2 O), Hf at 2.32 Å (6 O)", "Bader_charge_e": -0.56}], "trapped_electrons": {"of_the_highest_filled_level": "Zn with 2 O has 19% (and gains 0.67 e), Zn with 3 O has 13% (and gains 0.32 e), In with 5 O has 10% (and gains 0.34 e)", "closest_of_those_metals": "Zn–Zn at 2.60 Å, against 3.25 in the perfect film"}, "from_the_chosen_site_Å": 0.28, "film's_change": {"furthest_move": "O by 3.30 Å", "move_over_0.5_Å": "6 O and 1 Zn", "bonds_broken": "3 In–O, 1 Hf–O and 5 Zn–O", "bonds_made": "3 In–O and 2 Zn–O"}, "atoms_within_3.5_Å_xyz": "H 0.00 0.00 0.00; Zn -0.15 -0.28 1.83; Zn 0.83 1.77 0.06; Hf -2.21 -0.23 -0.68; In 0.93 -1.55 -1.78; O 0.54 1.57 2.08; O -2.22 0.05 1.50; O -1.13 -1.40 -2.10; O 1.53 0.53 -2.44; O 1.75 -1.08 2.13; O 2.76 1.32 0.24; O -2.17 -2.22 0.11; O -2.70 1.86 -0.28; O -1.89 1.01 -2.53; O 2.90 -1.48 -1.08", "H's_wavenumbers_cm⁻¹": [1060, 906, 657], "trapped_electrons'_Kohn–Sham_level_eV": {"r²SCAN": -0.9, "HSE06": -1.5, "DD-PBE0": -2.19, "HISS": -2.04, "HSE06, relaxed": -1.5}, "formation_energy_eV": {"r²SCAN": 4.92, "HSE06": 4.67, "DD-PBE0": 4.35, "HISS": 4.83, "HSE06, relaxed": 4.63}, "of_which_the_images'_correction_in_r²SCAN_eV": 0.03, "to_add_for_a_free_energy_eV": {"note": "Those two gases can't be in equilibrium together. In H₂, water sets a far lower potential for O, which wasn't calculated."}}], "level_(+1/−1)_from_the_conduction_edge_eV": {"r²SCAN": 0.57, "HSE06": 0.43, "DD-PBE0": 0.11, "HISS": 0.2, "HSE06, relaxed": 0.39}, "that_level_with_the_lower_forms_one_hop_away_eV": {"r²SCAN": 0.66, "HSE06": 0.56, "DD-PBE0": 0.24, "HISS": 0.25, "HSE06, relaxed": 0.52}, "stable_charge_at_the_conduction_edge,_before_any_hop": {"r²SCAN": "+1", "HSE06": "+1", "DD-PBE0": "+1", "HISS": "+1", "HSE06, relaxed": "+1"}, "those_methods_agree_on_it": true, "formation_energy_of_this_site's_vacancy_with_no_H,_before_any_settling_elsewhere,_by_charge_eV": {"+2": {"r²SCAN": 4.4, "HSE06": 4.52, "DD-PBE0": 5.19, "HISS": 5.53, "HSE06, relaxed": 4.52}, "0": {"r²SCAN": 4.49, "HSE06": 4.31, "DD-PBE0": 4.32, "HISS": 4.84, "HSE06, relaxed": 4.31}}, "energy_of_filling_it_from_H₂,_for_each_H,_with_electrons_at_the_conduction_edge_eV": {"from charge 0 to +1": {"r²SCAN": -0.72, "HSE06": -0.51, "DD-PBE0": -0.19, "HISS": -0.4, "HSE06, relaxed": -0.47}, "from charge +2 to +1": {"r²SCAN": -0.62, "HSE06": -0.72, "DD-PBE0": -1.06, "HISS": -1.09, "HSE06, relaxed": -0.68}}, "notes": ["At charge 0, in r²SCAN, the highest filled level lies over the conduction edge or within 0.6 eV of it, so in a larger cell the band may take its electrons.", "At charge −1, the film doesn't go back once the defect is undone, but in r²SCAN stays 0.18 eV over where it began."], "note_on_the_runs": "A run of rough relaxations has up to four, with the time of all and the steps of the longest.", "run_times": ["rough r²SCAN relaxations of a search, in our DFT code, 65 runs (145 atoms): 78 to 1,834 s each on 4 vCPUs (AMD EPYC, AMD EPYC 9755, Intel Xeon).", "relaxations with a learned potential, and not DFT, 2 runs (145 atoms): 5 s each on one shared H100.", "r²SCAN relaxation and single point, in our DFT code, 6 runs (145 atoms): 303 to 656 s each on 8 vCPUs (AMD EPYC 9755, Intel Xeon).", "single points in HSE06, DD-PBE0, HISS, with the search for lower states, in our DFT code, 5 runs (145 atoms): 43 to 77 s each on one H100.", "HSE06 relaxation and single point, in our DFT code, 5 runs (145 atoms): 24 to 44 s each on one H100.", "r²SCAN force constants by finite differences, in our DFT code, 3 runs (145 atoms): 171 to 646 s each on 8 vCPUs (AMD EPYC, AMD EPYC 9755, Intel Xeon).", "the molecule O₂ in each method, in our DFT code (2 atoms): 559 s on 8 vCPUs (Intel Xeon).", "the molecule H₂ in each method, in our DFT code (2 atoms): 128 s on 8 vCPUs (AMD EPYC).", "single points in r²SCAN, HSE06, DD-PBE0, HISS, with the search for lower states, in our DFT code (145 atoms): 110 s on one H100.", "single points in HSE06, with the search for lower states, in our DFT code (145 atoms): 35 s on one H100."]}